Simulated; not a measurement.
{"formula": "C2H10CeCl3O3", "space_group": "P-1", "property": "band gap and magnetic moments under pressure", "method": {"name": "r²SCAN+rVV10, from cells of slightly less and more volume with the shape and atoms relaxed, at 0 K", "program": "dft", "known_error": "In our tests of r²SCAN on nine mostly stiff crystals without moments, the gap's dE/d ln V was on average 1.0 eV from the measured one and its dE/dP 7 meV per GPa, though a soft crystal's error per GPa can be many times that, and those tests say nothing of a magnet's slopes."}, "notes": ["The remaining notes are on the crystal's structure and ground state.", "r²SCAN leaves the 4f electron of trivalent Ce at the Fermi level, which can make an insulator a metal. A partly filled 4f shell has several states in r²SCAN, and a calculation can end in one that is up to 0.1 eV per atom above the lowest.", "r²SCAN+rVV10 can choose the wrong magnetic order, or give one to a crystal that really has none."], "caution": "The crystal's structure or ground state is in some doubt; see the notes after the results.", "values": {"gap_slope_with_pressure_meV_per_GPa": null, "gap_slope_with_log_volume_eV": null, "least_direct_gap_slope_with_log_volume_eV": null, "log_moment_slope_with_log_volume": null, "hydrostatic_bulk_modulus_GPa": null}, "structure": {"cell": {"a": 6.718, "b": 8.518, "c": 8.918, "alpha": 106.4, "beta": 109.27, "gamma": 99.84}, "sites": [["Ce", "2i", 0.0123, 0.2873, 0.1063], ["H", "2i", 0.0556, 0.9793, 0.3446], ["H", "2i", 0.1212, 0.8195, 0.5678], ["H", "2i", 0.2934, 0.5997, 0.7276], ["H", "2i", 0.2857, 0.6904, 0.5139], ["H", "2i", 0.2585, 0.1134, 0.5519], ["H", "2i", 0.3328, 0.3144, 0.4526], ["H", "2i", 0.3388, 0.0133, 0.3848], ["H", "2i", 0.4058, 0.8762, 0.7061], ["H", "2i", 0.4051, 0.6907, 0.1558], ["H", "2i", 0.4952, 0.8233, 0.0843], ["C", "2i", 0.2178, 0.0724, 0.415], ["C", "2i", 0.2573, 0.7709, 0.6192], ["O", "2i", 0.1929, 0.6698, 0.7092], ["O", "2i", 0.2122, 0.2168, 0.3629], ["O", "2i", 0.37, 0.7777, 0.1079], ["Cl", "2i", 0.0657, 0.384, 0.838], ["Cl", "2i", 0.2358, 0.0593, 0.9715], ["Cl", "2i", 0.4491, 0.5153, 0.2868]], "relaxed_in": "r²SCAN+rVV10", "starting_structure": "a measured one from the Crystallography Open Database"}, "ground_state": {"method": "r²SCAN+rVV10", "program": "dft", "energy_above_hull_meV_per_atom": 81, "band_gap_eV": 1.01, "magnetic_order": "ferromagnetic", "kind_of_order_is_decided_in_this_method": false}, "notes_on_the_results": {"notes": ["Under pressure the structure rearranges, with atoms moving by up to 0.24 Å, so the numbers that follow may be far off, and don't count as results. With 2% less and more volume (steps of 0.02 in ln V), and the shape and atoms relaxed, in the same magnetic order, the pressure changes by +0.38 and −0.39 GPa, which is a bulk modulus of 19.3 GPa. Each 1% of volume changes a by 0.09%, b by 0.10% and c by 1.07%, and the angles too. The r²SCAN+rVV10 gap changes by −9 meV when squeezed and by +7 meV when stretched, so dE/d ln V is 0.39 eV and dE/dP is −20.3 meV per GPa. The gap stays direct, so the least direct gap has nearly the same slope. The integral of the spin density's size, which is 0.06 μB per atom, changes by −0.06% when squeezed and by +0.05% when stretched, so d ln m/d ln V is 0.03. The net moment doesn't change.", "The remaining notes are on the crystal's structure and ground state.", "The magnetic order is undecided, since the lowest states are too close to rank with confidence.", "Beside the open 4f shell of trivalent Ce, the gap in r²SCAN+rVV10 usually opens at the 4f levels, and one of this size was typically a third of HSE06's in our tests."]}, "run_times": {"this_property": ["r²SCAN+rVV10 relaxation in a fixed cell, 11 runs (38 atoms, 96 k-points, spin-polarised): from 3.8 min (1 step) to 17 min (12 steps) on 16 vCPUs, summing to 2.3 h.", "r²SCAN+rVV10 single point with band energies, 3 runs (38 atoms, 96 k-points, spin-polarised): from 48 s (bands at 54 k-points) to 55 s (bands at 55 k-points) on 16 vCPUs (AMD EPYC), summing to 2.6 min.", "Together these used 37 vCPU-hours."]}}